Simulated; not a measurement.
{"formula": "BaRhZn2", "space_group": "R3m", "property": "optical response and colour of a metal", "method": {"name": "r²SCAN", "program": "dft", "known_error": "In our tests on 21 metals, its reflectance near 633 nm missed the measured one by 4 percentage points in the median, but by 19 to 28 in copper, TiN and AuAl₂, and in an earlier test by 38 in VN."}, "notes": ["The spectrum is that of independent particles, without local fields or spin–orbit coupling. The free electrons' damping isn't calculated, but taken as 0.1 eV. The transitions between bands are smeared by 0.1 eV, and their lifetimes, which would smooth peaks and dips, are left out.", "A reflectance is a flat surface's at normal incidence, and the colour is that of its mirror reflection in daylight. They and ε are means over polarisations. The film is free-standing and has that mean ε, and the sunlight is AM1.5G. The sphere is far smaller than the wavelength, and a value for a range is a mean over photon energy.", "The lowest plasmon is taken as the first energy at which ε₁ rises through zero with an ε₂ under 2, or under 5 if that zero is sharp. The strongest peak of energy loss can lie far higher. Over 8 eV ε₁ often grazes zero, so the plasmon can be many eV wide, and another zero could have counted. Its energy hasn't been tested against measurement."], "structure": {"cell": {"a": 4.389, "c": 16.976}, "sites": [["Ba", "3a", 0, 0, 0], ["Rh", "3a", 0, 0, 0.1865], ["Zn", "3a", 0, 0, 0.5139], ["Zn", "3a", 0, 0, 0.8136]], "relaxed_in": "r²SCAN", "starting_structure": "a calculated one from the Alexandria database"}, "values": {"unscreened_plasma_energy_of_free_electrons_eV": 3.67, "least_unscreened_plasma_energy_over_polarisations_eV": 2.19, "polarisation_of_plasmon_and_onset": "across c", "lowest_plasmon_eV": 9.91, "interband_onset_eV": null, "reflectance_percent": {"450 nm": 57, "550 nm": 58, "633 nm": 57, "650 nm": 58}, "permittivity_at_633_nm": {"ε1": -5.7, "ε2": 15}, "interband_ε2": {"0.5 eV": 92, "0.75 eV": 46, "1 eV": 26, "1.25 eV": 15, "1.5 eV": 14, "2 eV": 15, "3 eV": 6.4, "5 eV": 3.3}, "plasmonic_quality_−ε1/ε2_at_633_nm": 0.37, "colour_CIELAB": {"L*": 81, "a*": -1, "b*": 1, "C*": 2}, "sunlight_absorbed_by_an_opaque_piece_percent": 40, "daylight_through_a_10_nm_film_percent": 32, "width_of_hyperbolic_range_eV": 0.0, "absorption_of_a_small_sphere_in_water_um2_per_um3": {"400 to 700 nm": 22, "700 to 1350 nm": 6.8}, "mean_interband_ε2_from_800_to_2500_nm": 33}, "ground_state": {"method": "r²SCAN", "program": "dft", "energy_above_hull_meV_per_atom": 15, "magnetic_order": "none"}, "notes_on_the_results": {"notes": ["The free electrons' plasma energy is 3.67 eV (4.2 across c and 2.2 along c). The plasmon is given for light polarised across c, where the crystal conducts best. That polarisation's ε₁ first rises through zero at 5.81 eV, but with an ε₂ of 2.2 that is too damped to count as a plasmon. With such a loss a zero counts only if its width is under a fifth of its energy, and this one's width is 1.75 eV. The lowest zero that is sharp, or has little loss, is the plasmon at 9.91 eV.", "Up to 8 eV, the mean ε₂ of the transitions between bands has local peaks of 19 at 1.8 eV and 4.4 at 6.5 eV. For light polarised across c, the ε₂ of the transitions between bands is already over 1 at 0.3 eV, the lowest energy that is looked at, so no onset is given. A clear window, in which it stays under 1 just above the plasmon, is looked for only where the plasmon lies under 5 eV.", "At 633 nm, by axis, ε is −10 + 17i across c and 3.3 + 12i along c. Depending on the polarisation, it reflects 65% across c and 41% along c, a contrast of 24 points.", "Between 0.5 and 5 eV, a small sphere of it in water absorbs with its most prominent peak at 4.08 eV, where its cross-section for each volume is 97 μm² per μm³ and ε is −2.5 + 3.5i for the polarisation that absorbs most. The sphere's plasmon needs ε₁ near −3.5 and a small ε₂.", "From 1.21 eV to 3.57 eV, ε₁ is negative for one polarisation and positive for another, and that is the widest of several such stretches. But to count as hyperbolic it has to be larger in size than ε₂ in both, and no such range is 0.05 eV wide. Within that stretch it comes nearest at 1.43 eV, where ε is −11 + 17i across c and 5.1 + 8.1i along c."]}, "run_times": {"this_property": ["r²SCAN single point with independent-particle optics (4 atoms, 700 k-points, 175-point k-mesh for the optics, 64 bands, k·p interpolation between the k-points): 34 s on 4 vCPUs (AMD EPYC)."]}}